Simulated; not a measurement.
{"formula": "U3Si", "space_group": "Pm-3m", "property": "Bader charges", "method": {"name": "r²SCAN, with Bader's analysis of the density", "program": "our DFT code", "known_error": "In our tests on over 100 crystals, our DFT code's and VASP's mean charges of an element differed by 0.01 e in the median, and by about 0.3 e at most, in perchlorates, where our DFT code's match a calculation with all the electrons."}, "notes": ["A Bader charge is not an oxidation state: in a salt it's usually smaller, and in an alloy it also counts how the atoms share the space.", "Our own script averages the atoms' charges, and gives any maximum of the density on a bond between two like atoms of a non-metal or metalloid to those atoms.", "Electrons between the atoms, as in an electride, count as an atom's unless the density has a maximum there.", "The values leave out spin–orbit coupling.", "The remaining notes are on the crystal's structure and ground state.", "A measured crystal that otherwise matches it is reported with a distortion to a lower symmetry, which the calculated one lacks.", "A real form can lie above another if it is made at high pressure or temperature. DFT can also misrank two forms, as r²SCAN puts rutile above anatase, and hcp Co above bcc.", "A partly filled 5f shell has several states in r²SCAN, and a calculation can end in one that is up to 0.1 eV per atom above the lowest, with another gap and another ranking of the magnetic orders. In our tests, r²SCAN's volumes for metals with moments on uranium ran from 4% too small to 7% too large.", "DFT can miss strong correlation in the 5f bands of uranium, so the real states at the Fermi level may be quite different."], "caution": "The crystal's structure or ground state is in some doubt; see the notes after the results.", "values": {"mean_charges_e": {"U": 0.35, "Si": -1.05}, "mean_basin_volumes_Å3": {"U": 19.7, "Si": 17.5}}, "structure": {"cell": {"a": 4.245}, "sites": [["U", "3c", 0, 0.5, 0.5], ["Si", "1a", 0, 0, 0]], "relaxed_in": "r²SCAN", "starting_structure": "a calculated one from the Materials Project"}, "ground_state": {"method": "r²SCAN", "program": "our DFT code", "energy_above_hull_meV_per_atom": 41, "magnetic_order": "ferromagnetic", "kind_of_order_is_decided_in_this_method": false}, "notes_on_the_results": {"notes": ["The remaining notes are on the crystal's structure and ground state.", "Another structure of this formula, one from the Materials Project in space group I4/mmm, lies 38 meV per atom below the crystal.", "The ground state's moments on uranium are the spins alone, without the orbital moments that spin–orbit coupling brings. The real moments on uranium, and their order, may be quite different, and in many such metals they vanish.", "The magnetic order is undecided, since the lowest states are too close to rank with confidence. DFT often gives a metal weak moments that the real one lacks, so this one's may not be real."]}, "run_times": {"this_property": ["Our DFT code, r²SCAN single point with Bader charges (4 atoms, 3,456 k-points, spin-polarised): 74 s on 4 vCPUs (AMD EPYC)."]}}